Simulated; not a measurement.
{"formula": "In3AlAs4", "space_group": "P-43m", "property": "point defect", "of": {"defect": "As on Al's site"}, "method": {"name": "DD-RSH-CAM supercell at one k-point, with the atoms relaxed from where r²SCAN+rVV10 left them after a search in PBEsol, and corrected for its size, with r²SCAN+rVV10's changes of energy in a larger supercell of 96 atoms", "program": "VASP 6.6.1, with our DFT code for the band gap and the permittivities, and pydefect 0.10.1 for the correction", "known_error": "This sort of defect wasn't checked systematically, but donors' levels deeper than 0.1 eV were 0.4 eV from measured ones on average, and anion vacancies' 0.2 eV; those tests had no larger supercell and no relaxation in the hybrid."}, "notes": ["Charges from +2 to −2 were calculated, in a supercell of 48 atoms whose images lie 10.3 Å apart. There, at one mean-value k-point, away from Γ, VASP relaxed 14 defect structures with PBEsol, and then, with r²SCAN+rVV10, the best at each charge that the defect held. A relaxation stops, often at its first step in the second functional, once it is predicted to gain under 4 meV more in the first or 8 meV in the second, and that gain is counted. One that runs out of steps may have up to 50 meV left. The size correction (after Kumagai and Oba) uses a static permittivity of 13.6.", "Only the nearest neighbours are listed, so longer bonds may be left out."], "caution": "The crystal's structure or ground state is in some doubt; see the notes after the results.", "structure": {"cell": {"a": 5.972}, "sites": [["In", "3c", 0, 0.5, 0.5], ["Al", "1a", 0, 0, 0], ["As", "4e", 0.2391, 0.2391, 0.2391]], "relaxed_in": "r²SCAN+rVV10", "starting_structure": "an ordered model of a disordered alloy, made by putting other elements into a structure from the Materials Project or the Crystallography Open Database and relaxing it with the learned potential PET-OMat"}, "values": {"host_band_gap_eV": 1.14, "stable_charges": [2, 1, 0], "transition_levels": [{"charges": "+2/+1", "above_valence_band_eV": 0.56, "below_conduction_band_eV": 0.59}, {"charges": "+1/0", "above_valence_band_eV": 0.89, "below_conduction_band_eV": 0.26}], "capture_of_a_carrier": {"charge_before": 2, "captures": "electron", "zero_phonon_line_eV": 0.59, "relaxation_energy_eV": 0.18, "mean_phonon_energy_meV": 24, "huang_rhys_factor": 7.4, "classical_barrier_to_nonradiative_capture_eV": 0.24, "emission_peak_if_radiative_eV": 0.41, "emission_width_at_300_K_eV": 0.23}}, "ground_state": {"method": "r²SCAN+rVV10", "program": "our DFT code", "energy_above_hull_meV_per_atom": 8, "magnetic_order": "none"}, "notes_on_the_results": {"notes": ["VASP then relaxed the perfect cell and five of the defect's structures in DD-RSH-CAM, on the same lattice but without dispersion forces. The perfect cell's atoms hardly moved. The valence-band top is the perfect cell's highest level, moved by r²SCAN's step from its k-point to the true top, and the gap of 1.1 eV is DD-RSH-CAM's by our DFT code. DD-RSH-CAM's share of exact exchange falls from 100% at short range to 9% at long range, which is the inverse of the crystal's electronic permittivity, and is half way between at 0.4 Å.", "With r²SCAN+rVV10, VASP also relaxed the states that are stable or nearly so in a larger supercell, of 96 atoms whose images lie 14.6 Å apart, and corrected them likewise. That changed their energies by +0.01 eV at +2, −0.02 eV at +1 and −0.03 eV at 0. DD-RSH-CAM wasn't run in that cell, and its energies at those charges are given the same changes.", "As the Fermi level rises through the gap, the defect's charge goes from +2 to +1, then 0. (+2/+1) lies 0.56 eV above the valence-band top and 0.59 eV below the conduction-band bottom. (+1/0) lies 0.89 eV above the valence-band top and 0.26 eV below the conduction-band bottom. No negative state was found to be stable in the gap.", "Counting from the valence-band top, the study from r²SCAN+rVV10's energies, in HSE06's gap of 1.0 eV, has (+2/+1) at 0.34 eV; (+1/0) at 0.73 eV. That puts (+2/+1) 0.69 eV and (+1/0) 0.31 eV below HSE06's conduction-band bottom.", "At a charge of +2, it has 4 As at 2.46 Å, where Al had 4 As at 2.47 Å. At a charge of +1, with one unpaired electron and 80% of the atoms' spin on five As, it has 4 As at 2.55 Å, where Al had 4 As at 2.47 Å. At a charge of 0, it has 4 As at 2.61 Å, where Al had 4 As at 2.47 Å.", "The defect's own relaxation in DD-RSH-CAM gained 0.01 eV at +2, 0.00 eV at +1, 0.00 eV at 0, 0.01 eV at −1 and 0.05 eV at −2.", "At a charge of +2 the defect can capture an electron from the conduction-band bottom, which frees 0.59 eV. The atoms then move, by 2.1 amu^½ Å in mass-weighted distance, and give 0.18 eV to phonons, so the emission peaks at 0.41 eV. Of that relaxation, 0.02 eV is the correction for the cell's size, mostly for the ions' polarisation beyond it. The motion and its forces are only those within the cell. By the forces that set off that motion, the phonons' mean energy is 24 meV, and so the Huang–Rhys factor is 7.4. That makes the band 0.15 eV wide at half its height in the cold, and 0.23 eV at 300 K. The two states' parabolas cross 0.24 eV up, which is the classical barrier to capture without light. Any error in DD-RSH-CAM's gap passes into these energies. Stiff modes rule the phonons' mean energy, so the Huang–Rhys factor is a lower bound. This hybrid's light wasn't checked against measurement.", "The remaining notes are on the crystal's structure and ground state.", "At its size, the gap in r²SCAN+rVV10 is typically 20 to 40% too narrow, by our tests, and can be under half the real one."]}, "run_times": {"this_property": ["Our DFT code, r²SCAN DFPT permittivity and Born charges with their ground state (8 atoms, 256 k-points, 256-point k-mesh for the density and further k-points of its own for the field's response): 22 s on 16 vCPUs (AMD EPYC).", "Our DFT code, RPA@r²SCAN dielectric matrix at one q-point with its ground state (8 atoms, 4 k-points, 888 empty bands, 150 eV screening cutoff): 10 s on 16 vCPUs (AMD EPYC).", "Our DFT code, DD-RSH-CAM single point (8 atoms, 5×5×5 k-mesh): 36 s on 16 vCPUs (AMD EPYC).", "Our DFT code, r²SCAN single point, 2 runs (8 atoms): 5 s (54 k-points) and 7 s (256 k-points) on 4 vCPUs (AMD EPYC).", "Our DFT code, r²SCAN single point with band energies, 3 runs (8 atoms): from 3 s (5×5×5 k-mesh, bands at 4 k-points) to 12 s (108 k-points, bands at 51 k-points) on 4 vCPUs (AMD EPYC), summing to 20 s.", "Our DFT code, HSE06 single point (8 atoms, 5×5×5 k-mesh): 27 s on 16 vCPUs (AMD EPYC).", "Our DFT code, r²SCAN DFPT Γ-point phonons, permittivity and Born charges with their ground state (8 atoms, 256 k-points, 256-point k-mesh for the density and further k-points of its own for the field's response): 51 s on 16 vCPUs (AMD EPYC).", "pydefect, finite-size charge corrections, 25 runs: 2 s each on 4 vCPUs (AMD EPYC), summing to 50 s.", "Its runs, timed or not, include those on the perfect crystal, and the semilocal search for the defect's structures."]}}